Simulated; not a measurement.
{"formula": "CsKMnF4", "space_group": "I4mm", "property": "relaxed structure and formation energy", "method": {"name": "r²SCAN+U (U = 1.7 eV on Mn)", "program": "dft", "known_error": "On oxides and halides with a U in our tests, it missed measured formation enthalpies by 0.03 eV per atom and volumes by 1% on average. Its competing phases and elements may have used any of our builds. Put on one zero, their energies agreed within 0.13 meV per atom in nine of ten, but about one magnetic run in fifty ended in another state."}, "notes": ["A learned potential took the relaxation's first steps, and DFT finished it. No distortion of lower symmetry was looked for, except any that an order of spins or orbitals brings, so the crystal may be unstable against one.", "The hull is built from a list of measured and predicted phases of these elements, in the same method. Most of those were relaxed by a learned potential and then loosely by DFT, which in a few left the potential's cell as it was.", "The energies of the metals with a U, and of O₂, F₂ and Cl₂, each have a shift that is fitted to measured formation enthalpies.", "In our tests on fluorides of Cr and Co, the method favoured the metal's higher valence by about 0.2 eV per metal atom, which bears on the energy above the hull.", "A label such as F1 counts that element's sites, in the structure's order.", "The formation energy is relative to bcc Cs, bcc K, Mn's fitted energy and F₂'s fitted energy.", "Our list of phases has no other structure of this formula, so none was compared.", "Its gap is called direct or indirect in the zone of the magnetic cell, which is twice as large as the crystal's primitive cell and folds its bands.", "In our tests on five chlorides and bromides, the gap in r²SCAN with a U was up to 1.5 eV too narrow. We have tested no fluoride, whose gap may be several eV too narrow.", "r²SCAN+U can choose the wrong magnetic order, or give one to a crystal that really has none."], "values": {"formation_energy_eV_per_atom": -2.99, "energy_above_hull_meV_per_atom": 17, "band_gap_eV": 3.95, "gap_is_direct": false, "least_direct_gap_eV": 4.03, "density_g_per_cm3": 3.91, "volume_Å3_per_atom": 18.37, "magnetic_order": "antiferromagnetic", "kind_of_order_is_decided_in_this_method": true, "net_moment_μB_per_formula_unit": 0.0, "dimensions_of_bonding": 3, "is_polar": true, "nearest_neighbours_Å": {"Mn–F": 2.08, "K–F": 2.8, "Cs–F": 2.83}, "neighbours": {"Cs": "9 F (1 at 2.83, 4 at 3.01 and 4 at 3.10 Å)", "K": "9 F (4 at 2.80, 4 at 3.02 and 1 at 3.04 Å)", "Mn": "6 F (1 at 2.08, 1 at 2.12 and 4 at 2.13 Å) [MnF₆ octahedron]", "F1": "1 Mn at 2.12 Å, 4 Cs at 3.01 Å and 1 K at 3.04 Å", "F2": "1 Mn at 2.08 Å, 1 Cs at 2.83 Å and 4 K at 3.02 Å", "F3": "2 Mn at 2.13 Å (175° apart), 2 K at 2.80 Å and 2 Cs at 3.10 Å"}, "shortest_distances_of_other_pairs_Å": {"K–Mn": 3.57, "Cs–Mn": 3.71}, "lowest_mixture_of_other_formulas": [{"formula": "Cs2MnF4", "space_group": "I4/mmm", "share_of_atoms": 0.5, "formation_energy_eV_per_atom": -3.004, "structure_is_from": "the Materials Project"}, {"formula": "K3Mn2F7", "space_group": "I4/mmm", "share_of_atoms": 0.429, "formation_energy_eV_per_atom": -3.021, "structure_is_from": "the Materials Project"}, {"formula": "KF", "space_group": "Fm-3m", "share_of_atoms": 0.071, "formation_energy_eV_per_atom": -2.939, "structure_is_from": "the Materials Project"}], "energy_above_that_mixture_meV_per_atom": 17}, "structure": {"cell": {"a": 4.262, "c": 14.153}, "sites": [["Cs", "2a", 0, 0, 0], ["K", "2a", 0, 0, 0.288], ["Mn", "2a", 0, 0, 0.6528], ["F", "2a", 0, 0, 0.5027], ["F", "2a", 0, 0, 0.8], ["F", "4b", 0, 0.5, 0.1593]], "relaxed_in": "r²SCAN+U (U = 1.7 eV on Mn)", "before_relaxation": {"source": "a calculated one from the Alexandria database", "space_group": "I4mm", "cell": {"a": 4.324, "c": 14.336}, "sites": [["Cs", "2a", 0, 0, 0], ["K", "2a", 0, 0, 0.2898], ["Mn", "2a", 0, 0, 0.6534], ["F", "2a", 0, 0, 0.5028], ["F", "2a", 0, 0, 0.8012], ["F", "4b", 0, 0.5, 0.1592]]}}, "notes_on_the_results": {"notes": ["Through its 6 F, Mn shares corners with 4 Mn (Mn–F–Mn 175°). That count leaves out Cs and K.", "Occupations of the d shells' natural orbitals, out of 1 for each spin, with U = 1.7 eV on Mn: Mn, majority 1.00 × 3, 0.99 × 2 and minority 0.08, 0.07, 0.03 × 2, 0.02."]}, "run_times": {"relaxation_and_ground_state": ["The learned potential PET-OMat, first guess at the structure, which DFT may not use (7 atoms): 11 s on 4 vCPUs (AMD EPYC).", "r²SCAN+U single point, 8 runs (spin-polarised): from 9 s (7 atoms, 75 k-points, light settings) to 21 s (7 atoms, 288 k-points) on 4 vCPUs (Intel Xeon), summing to 1.8 min.", "r²SCAN+U single point (14 atoms, 144 k-points, spin-polarised): 20 s on 16 vCPUs (Intel Xeon).", "r²SCAN+U relaxation (7 atoms, 64 k-points, spin-polarised, 5 steps): 17 s on 4 vCPUs (Intel Xeon).", "r²SCAN+U single point with band energies, 2 runs (14 atoms, 144 k-points, spin-polarised): 13 s (bands at 64 k-points) and 21 s (bands at 38 k-points) on 16 vCPUs.", "Together these used 23 vCPU-minutes."]}}